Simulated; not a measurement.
{"material": "amorphous TiO₂", "defect": "interstitial Li", "method": "These results are calculated by density functional theory, in the hybrid HSE06 unless a key names another functional. The film is modelled by 6 periodic cells, with no surface, which were chosen from 8 for a low energy and a wide gap. First the learned potential PET-MAD-S 1.6 quenched them from the melt at about 50 K/ps, with springs to keep hot anions from pairing. r²SCAN then aged each by keeping whichever of over 100 local disturbances lowered it, and r²SCAN+rVV10 relaxed it to zero stress. Plain r²SCAN then relaxed its atoms once more. Each site is a random hollow of a cell. The film only relaxes about the defect, and isn't melted or annealed with it, so an impurity that was there during growth may be bonded otherwise. The search can move the defect by a bond or more, and to another place at each charge. Our plane-wave PAW DFT code relaxed each charge at fixed volume and spin, first in r²SCAN (500 eV) from distorted starts and from the neighbouring charges' structures, and then in HSE06 (450 eV) from the best of those, at Γ. Spin–orbit coupling and zero-point motion are left out. Charged cells have Kumagai and Oba's correction, and vertical levels that of Gake et al., both in our own code, with the film's dielectric constants from perturbation theory in r²SCAN, at Γ in one to three of its cells.", "known_error": "In our tests, mostly on vacancies, H and main-group guests in oxides and nitrides, a site's thermodynamic level in HSE06 moved by 0.05 eV in VASP at the same structures (root mean square), by 0.2 in a cell four times as large, and by 0.2 with 60% more starts, which moved a mean of six sites by 0.1. Most hardly moved, and a few by 1 eV or more. Those starts moved HSE06's vertical levels by 0.4 eV, and formation energies in both HSE06 and r²SCAN by 0.2, apart from two sites in Si₃N₄. Where we compared them, HSE06's gaps of such cells lay from about 1.5 eV under measured ones (SiO₂ and AlN) to about 1 over (Nb₂O₅), so whether a level near an edge is in a real film's gap isn't settled.", "check_against_measurements": "In HSE06, eleven vertical levels in amorphous oxides were 0.9 eV from measured absorption, photoemission and detrapping energies (root mean square), which misses our bar of 0.6, though an absorption also has the attraction that these leave out. The error in a change was 1.2 eV, against 2.1 for predicting none. HSE06's thermodynamic levels in two silicate glasses failed against redox potentials in melts: under 80% of pairs were in order, and changes were worse than predicting none. A melt compensates each charge and these cells don't, and the errors follow the defect's charge, by about 1 eV for each unit.", "definitions": "A level is the Fermi level at which two relaxed charges are equal in energy, whatever barrier lies between them. A vertical level keeps the atoms of its first charge, and has no attraction between electron and hole. Each method's edges are its own highest filled and lowest empty levels of the same cell with nothing added. They can be tail states, and they and the film's own traps can lie on the miscoordinated atoms that a fast quench leaves. U is the level at which a charge gains an electron less that at which it loses one. It is given only at sites where every carrier is on or beside the defect, and the spin on the Li changes in both steps with no bond between anions made or broken, so its mean needn't be the difference of the mean levels. A carrier counts as spread if under about half of it lies in a sphere of 15 atoms' volume. So small a cell can't hold a shallow, hydrogen-like state. A state with no unpaired electron is spin-restricted. Each method has its own state of each charge, which is the lowest that it found, except that one with a spread carrier has to be 0.7 eV lower to count, and one with a carrier trapped elsewhere 0.5 eV. Charges that weren't tried can be lower, as the film itself can trap further carriers. A bond is any contact within 0.45 Å of the covalent radii's sum that no third atom bridges at over 80°. Formation energies have the Fermi level at the method's own valence edge, and exchange atoms with bcc Li. They leave out what the glass itself gained, where undoing the defect shows a gain. If the Li held all the change, its formal valence would be the charge.", "charges_tried": ["+1", "0"], "sites": 6, "levels": [{"charges": "+1/0", "above_valence_edge_in_hse06_ev": {"mean": 3.55, "standard_deviation": 0.07, "sites": 6}, "below_conduction_edge_in_hse06_ev": {"mean": 0.7, "standard_deviation": 0.06, "sites": 6}, "above_valence_edge_by_site_in_hse06_ev": [3.5, 3.57, 3.58, 3.58, 3.6, 3.43], "above_valence_edge_where_all_carriers_are_on_or_beside_the_defect_in_hse06_ev": {"mean": 3.58, "sites": 1}, "above_valence_edge_in_r2scan_ev": {"mean": 2.85, "standard_deviation": 0.06, "sites": 6}, "notes_on_hse06": ["At 5 of the 6 sites a carrier lies mainly on the film's atoms beyond the defect's first neighbours at charge 0, in a trap that the film has anyway or that the defect made.", "At 1 of the 6 sites the spin changes on the atoms beside the Li, and hardly on the Li itself."]}], "vertical_levels": [{"from_charge": "0", "to_charge": "+1", "above_valence_edge_in_hse06_ev": {"mean": 2.5, "sites": 1}, "below_conduction_edge_in_hse06_ev": {"mean": 1.74, "sites": 1}, "above_valence_edge_by_site_in_hse06_ev": [null, null, null, 2.5, null, null], "notes_on_hse06": ["At 5 of the 6 sites there is no value, as a carrier lay away from the defect, the orbital nearest the gap wasn't the defect's, the changed state wasn't found on it, or a calculation failed. The mean leaves such sites out."]}], "states_in_hse06": [{"charge": "+1", "sites_where_it_is_the_lowest_of_the_charges_tried_somewhere_in_the_gap": 6, "sites_by_unpaired_electrons": {"0": 6}, "bonds_of_the_added_Li": {"O": {"mean_number": 4.2, "mean_length_angstrom": 2.01}}, "formation_energy_in_r2scan_ev": {"mean": -4.9, "standard_deviation": 0.23, "sites": 6}}, {"charge": "0", "sites_by_where_its_carriers_lie": {"some trapped elsewhere in the film": 5, "on or beside the defect": 1}, "sites_where_it_is_the_lowest_of_the_charges_tried_somewhere_in_the_gap": 6, "sites_by_unpaired_electrons": {"1": 6}, "sites_by_element_with_most_spin": {"Ti": 6}, "the_guests_spin_and_bonds_are_of": "the 1 of these sites with no carrier elsewhere", "spin_on_the_added_Li_where_the_state_has_unpaired_electrons": {"mean": 0.01, "sites": 1}, "bonds_of_the_added_Li": {"O": {"mean_number": 5.0, "mean_length_angstrom": 2.05}}, "formation_energy_in_r2scan_ev": {"mean": -2.05, "standard_deviation": 0.22, "sites": 6}}], "film": {"cells": 6, "atoms_in_a_cell": {"O": 72, "Ti": 36}, "atoms_of_all_its_cells_by_number_of_bonds_in_r2scan": {"O": {"2": 92, "3": 292, "4": 48}, "Ti": {"4": 3, "5": 57, "6": 137, "7": 19}}, "density_in_r2scan_rvv10_g_per_cm3": 3.85, "static_dielectric_constant_in_r2scan": 33.0, "electronic_dielectric_constant_in_r2scan": 5.6, "gap_in_hse06_ev": 4.24, "gap_in_r2scan_ev": 2.98, "cells_found_to_trap_one_hole_stably_with_nothing_added_in_hse06": "6 of 6", "level_of_that_hole_above_valence_edge_in_hse06_ev": {"mean": 1.12, "standard_deviation": 0.08, "sites": 6}, "cells_found_to_trap_one_electron_stably_with_nothing_added_in_hse06": "6 of 6", "level_of_that_electron_above_valence_edge_in_hse06_ev": {"mean": 3.54, "standard_deviation": 0.08, "sites": 6}}, "run_times": ["a batch of r²SCAN relaxations in our DFT code, 42 runs (108 to 109 atoms): 12 to 702 s each on 16 vCPUs (AMD EPYC).", "a batch of HSE06 relaxations in our DFT code, 27 runs (108 to 109 atoms): 35 to 857 s each on 16 vCPUs (AMD EPYC).", "a batch of HSE06 single points in our DFT code (109 atoms): 37 s on 16 vCPUs (AMD EPYC)."]}